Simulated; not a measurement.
{"material": "amorphous Si₂₈Ga₁₀Se₆₂", "family": "selector and phase-change alloys", "design": {"base": "Se", "second": "Si", "second_percent": 28, "third": "Ga", "third_percent": 10, "fourth": null, "fourth_percent": 0}, "nominal_atomic_percent": {"Ga": 10.0, "Se": 62.0, "Si": 28.0}, "method": "One cell of this glass, which learned potentials quenched from the melt and DFT then relaxed. One cell's values scatter about the glass's. The melts were cooled under a load, which was chosen to bring six trial glasses near their measured densities. So fast a quench leaves more disorder than a real glass has, and the composition may really crystallise or unmix. VASP then calculated the cells in r²SCAN+rVV10 at one k-point, without spin. A cell counts as relaxed if no force is over 0.15 eV/Å. A learned potential proposes how the ions follow a strain or a field, and directions in which it slides are pinned. That can leave one cell's modulus a fifth too high. The moduli are Voigt's averages, an upper bound. Neighbours are counted within 0.4 Å of the sum of their covalent radii but not across four-membered rings, and their means are over the atoms. The mean bond length averages each kind of bond's median. The formation energy is from the elements' crystals and molecules, whose runs had their own cutoff and k-meshes, with no correction. The electrons' responses are plain r²SCAN's. The spectrum is of independent electrons on a finer mesh, with the empty bands raised by HSE06's shift. Tauc's line is fitted where α is 100,000 to 400,000 per cm. The index is at 1550 nm, from that spectrum alone. The index leaves out the defects' absorption, below the Tauc gap or under 0.25 eV in r²SCAN. A nearly gapless cell's index can be a fifth from the others'.", "check_against_measurements": {"summary": "Against measurements on chalcogenide films and glasses, this method's mean error, and its root-mean-square error in a change, were: density 3% low and 4% (32 cases, and 1 with no value); Young's modulus 14% low and 20% (32 cases); index 7% high and 11% (18 cases); dielectric constant κ 4% high and 24% (8 cases, and 2 with no value); Tauc gap 22% low and 29% (27 cases). Over amorphous materials of all sorts, they were 1% high and 2% for 50 bond lengths, and 1% high and 13% for 53 coordination numbers. Between like materials the Tauc gap did no better than predicting no change. There were too few cases to judge dielectric constant κ. No formation energy or thermal conductivity was compared.", "properties": {"density": {"bar": "met", "least_change_taken_as_resolved": "10%"}, "Young's modulus": {"bar": "missed, with an error in a change of 20%, against a bar of 13% and 44% for predicting no change", "least_change_taken_as_resolved": "22%"}, "refractive index": {"bar": "missed, with an error in a change of 11%, against a bar of 3.5% and 22% for predicting no change", "least_change_taken_as_resolved": "13%"}, "mean bond length": {"bar": "missed, with an error in a change of 2.7% among films, against a bar of 2% and 22% for predicting no change", "least_change_taken_as_resolved": "4%"}, "mean coordination number": {"bar": "missed, with an error in a change of 13% (15% among films), against a bar of 10% and 69% for predicting no change", "least_change_taken_as_resolved": "17%"}}, "failed": {"Tauc gap, between like materials": "an error in a change of 29%, against a bar of 9% and 24% for predicting no change"}}, "atoms_in_the_cell": {"Ga": 10, "Se": 62, "Si": 28}, "density_g_per_cm3": 3.514, "youngs_modulus_gpa": 19.529, "mean_coordination": 2.84, "mean_bond_length_angstrom": 2.336, "formation_energy_ev_per_atom": -0.409, "bulk_modulus_gpa": 11.822, "shear_modulus_gpa": 7.973, "failures": [], "structure_from_the_learned_potential": {"cubic_cell_side_angstrom": 14.257, "positions_angstrom": {"Ga": [[0.855, 4.943, 6.691], [2.837, 5.638, 1.67], [5.651, 13.422, 8.782], [5.91, 7.324, 0.175], [8.887, 10.286, 1.531], [6.568, 5.183, 3.187], [1.954, 2.551, 13.835], [1.071, 2.314, 10.74], [5.261, 6.184, 6.423], [7.72, 8.492, 4.898]], "Se": [[1.903, 10.802, 5.797], [5.926, 4.311, 10.163], [7.421, 6.162, 5.275], [1.09, 0.864, 0.939], [12.745, 5.103, 6.551], [3.595, 4.312, 13.936], [0.211, 3.793, 12.558], [0.128, 13.037, 12.027], [1.412, 4.385, 3.078], [3.06, 1.179, 12.136], [8.738, 12.356, 12.737], [1.165, 6.854, 0.428], [2.071, 6.493, 11.045], [5.35, 3.911, 7.028], [6.918, 11.655, 1.455], [8.31, 9.707, 6.889], [4.959, 6.809, 2.306], [6.795, 5.595, 13.139], [3.243, 9.574, 10.347], [11.031, 13.343, 2.934], [2.039, 3.411, 8.787], [0.891, 7.554, 7.625], [3.372, 6.927, 5.148], [5.535, 9.751, 4.532], [9.711, 4.02, 11.451], [7.24, 9.7, 10.439], [1.673, 13.766, 8.479], [4.026, 13.029, 3.274], [8.766, 6.538, 8.859], [2.777, 9.603, 2.294], [5.179, 12.572, 11.169], [3.078, 12.134, 13.909], [5.521, 3.016, 3.326], [4.312, 8.781, 13.512], [8.716, 2.872, 8.307], [7.102, 12.886, 5.145], [4.957, 1.354, 8.819], [9.556, 8.722, 3.35], [12.469, 2.819, 9.006], [10.328, 8.815, 11.679], [7.993, 13.192, 8.983], [0.505, 12.228, 2.585], [12.713, 6.483, 10.151], [10.125, 0.674, 6.23], [8.104, 8.48, 0.082], [5.146, 7.808, 8.12], [11.331, 8.329, 7.22], [10.623, 0.338, 10.508], [13.796, 8.754, 4.124], [11.138, 2.574, 3.074], [3.005, 1.317, 5.642], [13.342, 10.413, 9.686], [7.344, 1.206, 12.035], [10.977, 0.912, 13.82], [8.614, 5.082, 1.882], [13.587, 9.055, 12.859], [4.812, 11.379, 7.754], [8.046, 0.884, 1.394], [11.418, 7.015, 0.669], [11.055, 10.84, 0.662], [11.372, 11.768, 6.65], [13.528, 0.489, 5.432]], "Si": [[12.703, 10.134, 7.503], [5.953, 11.843, 3.448], [9.329, 7.171, 1.535], [6.592, 10.959, 6.241], [1.125, 10.32, 3.691], [2.871, 1.407, 7.92], [0.234, 9.331, 6.23], [8.185, 4.499, 9.785], [0.242, 0.163, 10.209], [4.227, 3.26, 5.208], [1.763, 5.501, 13.033], [5.229, 10.568, 9.99], [8.784, 0.277, 13.574], [6.891, 7.568, 9.566], [10.309, 0.902, 1.748], [5.878, 6.345, 11.21], [11.498, 0.761, 4.414], [7.436, 13.358, 11.171], [10.365, 2.521, 9.854], [11.456, 8.973, 13.677], [3.959, 7.712, 11.568], [12.049, 13.95, 6.997], [12.46, 0.517, 9.168], [2.633, 11.831, 1.857], [1.771, 13.93, 13.356], [12.468, 8.665, 10.905], [12.937, 6.872, 7.921], [2.539, 4.818, 4.991]]}}, "structure_relaxed_by_dft": {"cubic_cell_side_angstrom": 14.446, "positions_angstrom": {"Ga": [[1.291, 5.473, 7.476], [2.875, 5.521, 1.737], [5.885, 13.502, 8.886], [5.908, 7.327, 0.219], [8.882, 10.372, 1.564], [6.536, 5.243, 3.267], [2.153, 2.482, 13.958], [1.42, 2.223, 10.879], [5.213, 6.127, 6.52], [7.66, 8.569, 4.916]], "Se": [[1.735, 11.472, 5.811], [6.062, 4.339, 10.324], [7.395, 6.259, 5.342], [1.204, 0.812, 0.848], [13.242, 5.61, 6.637], [3.752, 4.262, 14.11], [0.433, 3.721, 12.634], [0.147, 13.241, 12.068], [1.478, 4.311, 3.172], [3.24, 1.024, 12.296], [8.943, 12.357, 12.848], [1.25, 6.759, 0.396], [2.233, 6.473, 11.184], [5.518, 3.849, 7.048], [6.921, 11.759, 1.515], [8.288, 9.812, 6.894], [4.924, 6.865, 2.359], [6.922, 5.687, 13.311], [3.389, 9.62, 10.494], [11.176, 13.398, 3.039], [2.32, 3.244, 8.942], [0.853, 8.502, 7.807], [3.339, 6.807, 5.236], [5.439, 9.846, 4.609], [9.898, 4.098, 11.513], [7.377, 9.699, 10.471], [1.78, 13.828, 8.632], [3.99, 13.12, 3.179], [8.853, 6.588, 8.937], [2.539, 9.734, 2.434], [5.381, 12.614, 11.319], [2.947, 12.096, 13.99], [5.525, 3.081, 3.364], [4.334, 8.8, 13.705], [8.823, 2.882, 8.43], [6.976, 12.988, 5.21], [5.185, 1.229, 8.939], [9.528, 8.814, 3.403], [12.647, 2.997, 9.005], [10.382, 8.791, 11.937], [8.224, 13.178, 9.119], [0.456, 12.516, 2.43], [12.993, 6.902, 10.177], [10.422, 1.041, 6.173], [8.1, 8.563, 0.124], [5.159, 7.773, 8.234], [11.484, 8.711, 7.296], [10.892, 0.436, 10.55], [13.677, 9.426, 4.402], [11.583, 2.406, 2.851], [3.207, 1.18, 5.78], [13.028, 10.892, 9.994], [7.626, 1.056, 12.136], [11.269, 0.602, 13.933], [8.612, 5.168, 1.957], [13.62, 9.256, 13.118], [4.868, 11.496, 7.91], [8.336, 0.75, 1.308], [11.446, 7.13, 0.772], [11.051, 10.941, 0.705], [11.136, 12.248, 6.975], [13.752, 0.287, 5.459]], "Si": [[12.565, 10.656, 7.748], [5.89, 11.916, 3.481], [9.326, 7.256, 1.585], [6.535, 11.036, 6.299], [0.954, 10.735, 3.789], [3.066, 1.253, 8.067], [0.009, 10.127, 6.472], [8.312, 4.542, 9.886], [0.335, 0.204, 10.264], [4.214, 3.267, 5.301], [1.94, 5.467, 13.175], [5.371, 10.612, 10.124], [9.04, 0.094, 13.682], [6.938, 7.567, 9.632], [10.611, 0.7, 1.674], [6.0, 6.387, 11.369], [11.782, 0.713, 4.375], [7.643, 13.371, 11.297], [10.567, 2.62, 9.903], [11.49, 9.064, 13.922], [4.071, 7.754, 11.734], [12.173, 14.298, 7.079], [12.731, 0.701, 9.221], [2.559, 11.919, 1.779], [1.815, 14.026, 13.45], [12.524, 8.933, 11.108], [13.267, 7.375, 7.929], [2.355, 4.667, 5.278]]}}, "run_times": ["melt and quench on a learned NEP in LAMMPS, and an anneal on PET-MAD-S 1.6, 6 runs (100 atoms): 1,290 to 1,922 s each on 4 vCPUs (AMD EPYC).", "r²SCAN+rVV10 relaxation in VASP, 6 runs (100 atoms): 416 to 2,733 s each on 16 vCPUs (AMD EPYC, Intel Xeon).", "r²SCAN response to a field in VASP, 4 runs (100 atoms): 936 to 2,208 s each on 16 vCPUs (AMD EPYC, Intel Xeon).", "r²SCAN+rVV10 force constants in VASP, 4 runs (100 atoms): 393 to 1,090 s each on 16 vCPUs (AMD EPYC, Intel Xeon).", "r²SCAN+rVV10 elastic constants in VASP, 5 runs (100 atoms): 532 to 2,661 s each on 16 vCPUs (AMD EPYC, Intel Xeon).", "HSE06 levels in VASP, 4 runs (100 atoms): 175 to 225 s each on 16 vCPUs (AMD EPYC).", "r²SCAN optical spectrum in VASP, 4 runs (100 atoms): 361 to 814 s each on 16 vCPUs (AMD EPYC, Intel Xeon).", "r²SCAN+rVV10 elastic constants in VASP, with no result: 207 s on 16 vCPUs (Intel Xeon)."]}